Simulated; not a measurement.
{"formula": "K3CuPd2F9", "space_group": "C2/m", "property": "relaxed structure and formation energy", "method": {"name": "r²SCAN+U (U = 3 eV on Cu)", "program": "dft", "known_error": "On oxides, oxysalts and halides of mono- and divalent Cu in our tests, each left out of the fit of its elements' energies, it missed measured formation enthalpies by 0.02 eV per atom on average. Its competing phases and elements may have used any of our builds. Put on one zero, their energies agreed within 0.13 meV per atom in nine of ten, but about one magnetic run in fifty ended in another state."}, "notes": ["A learned potential took the relaxation's first steps, and DFT finished it. No distortion of lower symmetry was looked for, except any that an order of spins or orbitals brings, so the crystal may be unstable against one.", "The energies of the metals with a U, and of O₂, F₂ and Cl₂, each have a shift that is fitted to measured formation enthalpies.", "A label such as K1 counts that element's sites, in the structure's order.", "The formation energy is relative to bcc K, Cu's fitted energy, fcc Pd (ferromagnetic in r²SCAN, unlike the real metal; the moments lower that metal by about 10 meV per Pd atom) and F₂'s fitted energy.", "Our list of phases has no other structure of this formula, so none was compared.", "Its gap is called direct or indirect in the zone of the magnetic cell, which is twice as large as the crystal's primitive cell and folds its bands.", "r²SCAN+U can choose the wrong magnetic order, or give one to a crystal that really has none.", "Where Cu is beyond divalent, the gap and the moments can be false: r²SCAN with a U gave both to LaCuO₃, whose films are paramagnetic metals (Wang et al., arXiv:2504.07369, 2025).", "With a U, an order of the d orbitals can distort a crystal far more than it really does."], "caution": "Some of these results are doubtful; see the notes after them.", "values": {"formation_energy_eV_per_atom": -2.217, "energy_above_hull_meV_per_atom": 16, "band_gap_eV": 1.37, "gap_is_direct": true, "least_direct_gap_eV": 1.37, "density_g_per_cm3": 4.27, "volume_Å3_per_atom": 14.65, "magnetic_order": "antiferromagnetic", "kind_of_order_is_decided_in_this_method": true, "net_moment_μB_per_formula_unit": 0.0, "dimensions_of_bonding": 3, "is_polar": false, "nearest_neighbours_Å": {"Cu–F": 1.89, "Pd–F": 2.13, "K–F": 2.81}, "neighbours": {"K1 and K2": "12 F at 2.81 to 3.21 Å [KF₁₂ cuboctahedron]", "Cu": "6 F (2 at 1.89 and 4 at 2.07 Å) [CuF₆ octahedron]", "Pd": "6 F (3 at 2.13, 2 at 2.14 and 1 at 2.17 Å) [PdF₆ octahedron]", "F1 and F2": "2 Pd at 2.13 Å (180° apart) and 4 K at 2.95 to 2.98 Å", "F3 and F4": "1 Cu at 1.89 to 2.07 Å, 1 Pd at 2.14 to 2.17 Å (Cu–F–Pd 169 to 174°) and 4 K at 2.81 to 3.21 Å"}, "shortest_distances_of_other_pairs_Å": {"K–Pd": 3.57, "K–Cu": 3.6}, "lowest_mixture_of_other_formulas": [{"formula": "KPdF3", "space_group": "Pnma", "share_of_atoms": 0.667, "formation_energy_eV_per_atom": -2.141, "structure_is_from": "our own calculations"}, {"formula": "KCuF3", "space_group": "I4/mcm", "share_of_atoms": 0.333, "formation_energy_eV_per_atom": -2.417, "structure_is_from": "the Materials Project"}], "energy_above_that_mixture_meV_per_atom": 16}, "structure": {"cell": {"a": 10.17, "b": 5.959, "c": 7.255, "beta": 91.62}, "sites": [["K", "2a", 0, 0, 0], ["K", "4i", 0.3374, 0, 0.3338], ["Cu", "2c", 0, 0, 0.5], ["Pd", "4i", 0.3286, 0, 0.8252], ["F", "2b", 0, 0.5, 0], ["F", "4e", 0.25, 0.25, 0], ["F", "4i", 0.1418, 0, 0.6732], ["F", "8j", 0.0933, 0.2449, 0.3487]], "relaxed_in": "r²SCAN+U (U = 3 eV on Cu)", "before_relaxation": {"source": "a calculated one from the Alexandria database", "space_group": "P-3m1", "cell": {"a": 5.971, "c": 7.324}, "sites": [["K", "1a", 0, 0, 0], ["K", "2d", "1/3", "2/3", 0.3391], ["Cu", "1b", 0, 0, 0.5], ["Pd", "2d", "1/3", "2/3", 0.8275], ["F", "3e", 0.5, 0, 0], ["F", "6i", 0.1614, 0.8386, 0.66]]}}, "notes_on_the_results": {"notes": ["The hull is built from a list of measured and predicted phases of these elements, in the same method. Most of those were relaxed by a learned potential and then loosely by DFT, which in a few left the potential's cell as it was. Where a further search of such a phase's structure and magnetic order ended lower and lowers the hull, that result counts.", "The crystal's relaxation began in space group P-3m1 with 15 atoms in the primitive cell, and didn't keep that symmetry.", "Through its 6 F, Cu shares corners with 6 Pd. Through its 6 F, Pd shares corners with 3 Cu and 3 Pd (Pd–F–Pd 180°). That count leaves out K.", "Occupations of the d shells' natural orbitals, out of 1 for each spin, with U = 3 eV on Cu: Cu, majority 1.00 × 3, 0.98 × 2 and minority 1.00 × 3, 0.99, 0.24.", "The electrons with a U may settle in several states, and this is the lowest that a search found in this cell. The orbitals with a U have less symmetry than the starting structure, and the atoms were free to follow.", "The crystal has moments on Pd, which has no U, and in our tests on such compounds the gap in r²SCAN+U was typically a third of HSE06's."]}, "run_times": {"relaxation_and_ground_state": ["The learned potential PET-MAD, first guess at the structure, which DFT may not use (15 atoms): 10 s on 4 vCPUs (Intel Xeon).", "r²SCAN+U single point, 4 runs (15 atoms, spin-polarised): from 24 s to 88 s (both of those: 144 k-points, light settings) on 4 vCPUs, summing to 2.9 min.", "r²SCAN+U single point, 6 runs (spin-polarised): from 25 s (30 atoms, 72 k-points, light settings) to 49 s (15 atoms, 525 k-points) on 16 vCPUs (Intel Xeon), summing to 3.9 min.", "r²SCAN+U search for the lowest filling of the orbitals, 3 runs (spin-polarised, light settings): from 26 s (30 atoms, 9 k-points) to 9.2 min (15 atoms, 18 k-points) on 4 vCPUs (Intel Xeon), summing to 11 min.", "r²SCAN+U single point, 11 runs: from 6 s (15 atoms, 144 k-points, light settings) to 51 s (15 atoms, 4×4×4 k-mesh, spin-polarised) on 4 vCPUs, summing to 5.0 min.", "r²SCAN+U single point, 28 runs (spin-polarised): from 7 s (15 atoms, 84 k-points, light settings) to 2.1 min (30 atoms, 90 k-points) on 16 vCPUs, summing to 13 min.", "r²SCAN+U relaxation, 2 runs (15 atoms, 240 k-points, spin-polarised, 5 steps): 1.9 to 5.1 min each on 16 vCPUs (Intel Xeon).", "r²SCAN+U relaxation, with its SCF unconverged (15 atoms, 240 k-points, spin-polarised): 73 s on 16 vCPUs (Intel Xeon).", "r²SCAN+U relaxation, 6 runs (spin-polarised): from 30 s (15 atoms, 84 k-points, 7 steps) to 68 s (30 atoms, 48 k-points, 7 steps) on 16 vCPUs, summing to 4.8 min.", "r²SCAN+U single point with band energies, 3 runs (30 atoms, 96 k-points, spin-polarised): from 18 s (bands at 20 k-points) to 49 s (bands at 49 k-points) on 16 vCPUs, summing to 1.9 min.", "Together these used 9.8 vCPU-hours."]}}